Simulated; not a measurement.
{"title": "CHF₃ breaking its C–F bond, on bare β-Si₃N₄(10-10)", "sort": "an etchant's dissociation", "process": "chemical etching, by neutral molecules or atoms in a vacuum, with no ions, light or solvent", "equation": "the surface + CHF₃(g) → CHF₂ (on 1 N) + F (on 1 Si), with the surface's N44–Si80 parted", "notation": "A star marks an atom that is bound to the rest of the solid, a dot a dangling bond, and (g) one molecule or atom in the gas.", "surface": "bare β-Si₃N₄(10-10).", "molecules": ["CHF₃, trifluoromethane"], "series": [{"series": "A molecule breaks one of its bonds on a bare surface (the surface: bare β-Si₃N₄(10-10))", "what_changes": "the etchant", "here": "CHF₃"}, {"series": "A molecule breaks one of its bonds on a bare surface (the etchant: CHF₃)", "what_changes": "the surface and its site", "here": "bare β-Si₃N₄(10-10)"}], "method": {"slab": "The slab was cut from the bulk crystal, with six planes of Si. Its lowest layers are held at the bulk's places, and their cut bonds are capped with H. Its top was annealed with the learned potential PET-MAD-S 1.6, and r²SCAN+rVV10 then chose among several forms. For this record DFT relaxed all but the 48 held atoms of the slab's 96 (Si₃₆N₄₈H₁₂), in a periodic cell of 11.56 by 11.56 Å at 98° (1.32 nm²) that is 22.5 Å high. The cell's sides and the held atoms' places were set beforehand, with our DFT code, another plane-wave PAW code.", "dft": "Plane-wave PAW DFT in VASP 6.6.1, with a cutoff of 500 eV, the Γ point alone, Gaussian smearing of 0.01 eV and a dipole correction. Each gas is one molecule in a box, at the same cutoff. The PAW datasets are VASP's C_GW_new, F_GW_new, H_GW, N_GW_new and Si, whose projectors are applied in real space on slabs. Structures were converged on r²SCAN+rVV10's own forces, to 0.03 eV/Å unless a doubt says otherwise, by our optimiser, in which a learned potential only chooses the next point. Each energy is then a single point from a fresh start, with its total moment held at a whole number. Where a closed shell on a slab had orbitals that polarise easily, or a narrow gap, a start with opposed moments was tried too, and a triplet if that won, if the gap was narrow or, in r²SCAN+rVV10, if one atom had filled and empty levels close together. A molecule with a small gap was tried at other total moments. Other methods began from r²SCAN+rVV10's moments, and on a slab kept an open shell's total. The lowest state is given, and that search can miss a lower one. The values in HSE06-D3(BJ), rev-vdW-DF2 and RPBE are such single points on r²SCAN+rVV10's structures, and not those methods' own minima or saddles. RPBE has no dispersion term, so can put a state that dispersion binds, as it does a large adsorbed molecule, far too high. Short launches in RPBE start each run, seed its spins, and print the charges of r²SCAN+rVV10's orbitals, which they then hold still. Their energies and forces, of which VASP can warn, aren't used. HSE06's exact exchange is on VASP's coarser grid (PRECFOCK = Fast), which by an estimate puts about 1% of such cases off by 0.02 to 0.05 eV, or over 10% of a small value.", "search": "Paths were searched with the potential PET-MAD (PET-MAD-S 1.6, learned from r²SCAN without spin), with D3(BJ) added. From 4 choices of reacting atoms it relaxed 80 poses with the bonds half made, tried to climb from 16 of them to saddles, and drove the bonds from 10 other starts, and found 10 paths, repeats included. One of the lowest paths was then tried in DFT. A lower path, or another reaction altogether, may exist. Any barrier between the gas and the path's start wasn't searched for in DFT. Beside those counts, a second search from 40 new starts, with another learned potential, offered DFT no further path. The lowest product was sought from poses of the whole gas, and then by 208 relaxations in another learned potential, with the fragments set down at random sites or as in like cases' products. DFT relaxed 2 of the forms that those searches gave. The times that are listed leave out those searches' runs on the potentials.", "zero_point_terms": "They are harmonic, from the vibrations of 12 atoms at and around the reacting bonds, with all the others held. DFT's are from central differences of 0.03 Å, which soften the turning of an X–H, so that a free H₂'s or HF's reads up to about 200i cm⁻¹. "}, "known_errors": ["This sort of step hasn't been checked against measurements. Where 17 saddles from the same search were set against experiments, mostly for small molecules on silicon and metals, r²SCAN+rVV10's energy from the gas was off by 0.38 eV on average (70% of their mean size), and too low in 16. These checks, and any counts of repeated searches, are from calculations in our DFT code, another code. The quickest 26 of 28 steps that were searched afresh in both codes had the same sort of outcome, though in one a search found only a part of the path. Their r²SCAN+rVV10 barriers and other energies differed by a mean 0.018 eV (under 2%), and by at most 0.05 eV but for two reaction energies (0.13 and 0.28 eV), whose searches probably found different products. The other 2 weren't compared.", "In a random 44 steps with a whole barrier, a harder search from another seed moved that by a mean 0.04 eV (3%), and lowered no highest saddle by over 0.05 eV, but in two it found only a barrier 0.3 or 0.5 eV (5 or 48%) higher. Of eight with a partial or stray path, it lowered one by 1.05 eV (75% of those barriers' mean). Of 11 with no barrier, it gave a saddle in one. ", "Energies are electronic ones, extrapolated to no smearing, with no zero-point, thermal or entropy terms and no spin–orbit coupling. They hold for this slab and coverage, and the slab's size wasn't varied for this case."], "doubts": ["Some of these results are doubtful; see the notes after them."], "reacting_bonds": {"mechanism_searched": "One C–F bond parts. The halves were drawn towards open atoms of the surface, but are free to end anywhere, or to part further.", "site_and_mechanism": "with F drawn to Si and C to N", "bonds_to_break": ["F99–C97"], "pairs_that_the_search_drew_together": ["Si79–F99", "N73–C97"]}, "outcome": "No barrier was found along this path. DFT followed it downhill to the reacted state. It starts 0.34 eV below the reactants apart, with the gas's nearest atom 2.7 Å from one of the surface's. The gas can also stay whole, as the adsorbed complex, and the barrier from that is unknown.", "values": [{"quantity": "barrier from the path's start to its end", "definition": "No saddle was found, in r²SCAN+rVV10. The other methods didn't test that.", "eV": {"r²SCAN+rVV10": 0.0}}, {"quantity": "adsorption energy", "definition": "The energy of the adsorbed complex less that of the reactants apart. It's negative where the gas binds, before it reacts. Only places near the reacting sites were searched.", "eV": {"r²SCAN+rVV10": -0.54, "HSE06-D3(BJ)": -0.49, "rev-vdW-DF2": -0.48, "RPBE": -0.03}, "agreement": "The slab's 3 methods with dispersion agree on the sign, and span 0.06 eV, or 11% of r²SCAN+rVV10's value.", "zero_point_term_to_add_eV": {"r²SCAN+rVV10": 0.02}}, {"quantity": "reaction energy", "definition": "The energy of the path's end less that of the reactants apart. It's negative where the step releases energy. The product is the minimum in which this path ends, and may not be the lowest.", "eV": {"r²SCAN+rVV10": -4.74, "HSE06-D3(BJ)": -4.6, "rev-vdW-DF2": -4.42, "RPBE": -3.67}, "agreement": "The slab's 3 methods with dispersion agree on the sign, and span 0.32 eV, or 7% of r²SCAN+rVV10's value. RPBE, without dispersion, has the same sign as r²SCAN+rVV10.", "zero_point_term_to_add_eV": {"r²SCAN+rVV10": 0.06}}], "notes": ["A separate search over sites and conformers found no product of this equation alone that lies more than 0.05 eV below this path's."], "states": {"about": "All of these are r²SCAN+rVV10's, unless a key names another method. An atom's number is its place in the cell, and a bonded neighbour is any atom within about 1.3 times the sum of the covalent radii, which at a saddle can be a mere contact. Energies count from the surface before the step, with any arriving gas far away. Stiff vibrations are the harmonic ones above 1300 cm⁻¹, of the atoms around the reacting bonds alone. A slab's gap and edges are those of the whole thin slab at its k-points, surface states and underside included, so they aren't the material's own. Where a molecule has no bound empty level, its LUMO is a state of its box. The dipole is the whole cell's, and is positive where its positive end is on top. Bader's charges are from VASP's smooth valence density, in basins that critic2 found, and in tests lay up to 0.23 e from those of our DFT code (about 6% of Si's, and 10% of H's). ", "in_order": [{"state": "the surface before the step", "is": "a minimum", "bonded_neighbours_Å": {"N73": "Si49 1.61, Si55 1.62", "Si79": "N65 1.63, N69 1.65, N67 1.65"}, "bader_charges_e": {"N73": -2.18, "Si79": 2.99}, "gap_eV": {"r²SCAN+rVV10": 1.86, "HSE06-D3(BJ)": 2.73}, "band_edges_from_the_vacuum_eV": {"r²SCAN+rVV10": {"highest_filled": -5.13, "lowest_empty": -3.27}, "HSE06-D3(BJ)": {"highest_filled": -5.69, "lowest_empty": -2.96}}, "dipole_e_Å": -0.93}, {"state": "the arriving gas", "is": "a molecule of CHF₃", "lengths_Å": {"F99–C97": 1.34}, "stiff_vibrations_per_cm": [1368, 1372, 3106], "bonded_neighbours_Å": {"C97": "H98 1.09, F99 1.34, F101 1.34, F100 1.34", "F99": "C97 1.34"}, "bader_charges_e": {"C97": 1.88, "F99": -0.67}, "homo_lumo_gap_eV": {"r²SCAN+rVV10": 9.81, "HSE06-D3(BJ)": 10.62}}, {"state": "the adsorbed complex", "is": "a minimum off the path, the lowest that was found with the gas whole, which may lie at another site", "energy_eV": -0.54, "lengths_Å": {"F99–C97": 1.36, "F99–Si58": 3.22, "H98–N76": 2.46}, "stiff_vibrations_per_cm": [1339, 1410, 3111], "bonded_neighbours_Å": {"Si58": "N76 1.62, N40 1.75, N65 1.77, N64 1.78", "N76": "Si52 1.61, Si58 1.62", "C97": "H98 1.09, F100 1.33, F101 1.35, F99 1.36", "H98": "C97 1.09", "F99": "C97 1.36"}, "bader_charges_e": {"Si58": 3.09, "N76": -2.18, "C97": 1.78, "H98": 0.22, "F99": -0.68, "sum over the atoms from the gas": -0.03}, "gap_eV": {"r²SCAN+rVV10": 1.9, "HSE06-D3(BJ)": 2.78}, "dipole_e_Å": -1.07}, {"state": "the path's start", "is": "no minimum, but the point from which DFT's free relaxation began, as the potential's search placed it", "energy_eV": -0.34, "lengths_Å": {"F99–C97": 1.35, "Si79–F99": 3.64, "N73–C97": 3.5}}, {"state": "the path's end", "is": "a minimum", "energy_eV": -4.74, "lengths_Å": {"F99–C97": 3.9, "Si79–F99": 1.58, "N73–C97": 1.42}, "stiff_vibrations_per_cm": [1335, 1395, 3086], "bonded_neighbours_Å": {"N73": "C97 1.42, Si55 1.71, Si49 1.72", "Si79": "F99 1.58, N65 1.68, N69 1.71, N67 1.75", "C97": "H98 1.09, F100 1.36, F101 1.38, N73 1.42", "F99": "Si79 1.58"}, "bader_charges_e": {"N73": -1.92, "Si79": 3.16, "C97": 1.56, "F99": -0.85, "sum over the atoms from the gas": -0.49}, "gap_eV": {"r²SCAN+rVV10": 2.09, "HSE06-D3(BJ)": 2.97}, "dipole_e_Å": -0.98, "other_bonds_since_the_reactants": "N44–Si80 parted"}]}, "structures": {"about": "Positions in Å of the reacting groups and the atoms that hold them, with the vacuum along +z. The minima and saddles are r²SCAN+rVV10's. The slab is periodic in its plane, so two bonded atoms may be printed a cell apart.", "the path's start": "Si49 4.00 10.17 11.40; Si55 5.82 12.21 11.65; N65 0.35 8.13 12.02; N67 3.03 9.00 12.36; N69 0.87 10.89 12.36; N73 4.87 11.11 12.39; Si79 1.41 9.33 12.33; C97 3.81 11.39 15.71; H98 3.99 11.96 14.80; F99 2.94 10.39 15.46; F100 3.29 12.15 16.68; F101 4.94 10.84 16.17", "the path's end": "Si49 3.93 10.04 11.29; Si55 5.84 12.24 11.64; N65 0.34 8.12 12.04; N67 3.00 8.98 12.34; N69 0.86 10.84 12.34; N73 4.83 11.06 12.34; Si79 1.33 9.26 12.79; C97 4.61 11.09 13.75; H98 3.59 11.35 14.04; F99 1.30 9.13 14.37; F100 4.96 9.93 14.35; F101 5.44 12.07 14.27"}, "notes_on_the_results": {"doubts": ["This is the cleaved face, on which half of the threefold Si atoms have sunk towards a fourth N. It has states in the gap.", "By the path's end, N44–Si80 parted too. The search didn't ask for that, and the energies include it."]}, "run_times": ["search for the step's paths with the learned potential PET-MAD and D3(BJ) (101 atoms): 1,589 s on 16 vCPUs (AMD EPYC).", "starts for a second search with the learned potential PET-MAD and D3(BJ) (101 atoms): 310 s on 8 vCPUs (AMD EPYC).", "searches for saddles and their ends with a learned potential, and not DFT (101 atoms): 161 s on one shared H100.", "r²SCAN+rVV10 relaxation in VASP, with the learned potential PET-MAD choosing the steps, 6 runs (96 to 101 atoms): 232 to 4,313 s each on 32 vCPUs (AMD EPYC, Intel Xeon).", "r²SCAN+rVV10 single point in VASP, after a rough start in RPBE, 8 runs (96 to 101 atoms): 171 to 336 s each on 32 vCPUs (AMD EPYC, Intel Xeon).", "r²SCAN+rVV10 relaxation of a molecule in VASP, with the learned potential PET-MAD choosing the steps (5 atoms): 305 s on 8 vCPUs (AMD EPYC).", "r²SCAN+rVV10 single point of a molecule in VASP, after a rough start in RPBE (5 atoms): 122 s on 8 vCPUs (AMD EPYC).", "r²SCAN+rVV10 search for saddles and their ends in VASP, with the learned potential PET-MAD choosing the steps (101 atoms): 8,873 s on 32 vCPUs (AMD EPYC).", "rev-vdW-DF2 single point of a molecule in VASP, after a rough start in RPBE (5 atoms): 44 s on 8 vCPUs (Intel Xeon).", "RPBE single point of a molecule in VASP, after a rough start in RPBE (5 atoms): 19 s on 8 vCPUs (Intel Xeon).", "HSE06-D3(BJ) single point of a molecule in VASP, after a rough start in RPBE (5 atoms): 35 s on 8 vCPUs (Intel Xeon).", "rev-vdW-DF2 single point in VASP, after a rough start in RPBE, 3 runs (96 to 101 atoms): 134 to 176 s each on 16 vCPUs (AMD EPYC, Intel Xeon).", "RPBE single point in VASP, after a rough start in RPBE, 3 runs (96 to 101 atoms): 84 to 100 s each on 16 vCPUs (AMD EPYC, Intel Xeon).", "HSE06-D3(BJ) single point in VASP, after a rough start in RPBE, 3 runs (96 to 101 atoms): 237 to 312 s each on 32 vCPUs (AMD EPYC).", "r²SCAN+rVV10 force constants by finite differences in VASP, 3 runs (96 to 101 atoms): 2,047 to 4,615 s each on 32 vCPUs (AMD EPYC).", "r²SCAN+rVV10 force constants by finite differences in VASP (5 atoms): 660 s on 8 vCPUs (AMD EPYC)."]}